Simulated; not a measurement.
{"formula": "ScZr2Sn", "space_group": "Cmcm", "property": "Mössbauer parameters", "of": {"nucleus": "119Sn"}, "method": {"name": "r²SCAN", "program": "dft", "known_error": "In our tests its isomer shifts missed 27 measured ones by 0.12 mm/s on average, and its splittings were typically a quarter off, and too large for tin(II)."}, "notes": ["The parameters are for atoms at rest. Velocities are for the γ ray of 23.87 keV. The splitting has the sign of eQVzz, for the excited level's tabulated quadrupole moment Q of −132 mb (Stone, IAEA, INDC(NDS)-0833, 2021).", "The isomer shift is against CaSnO₃ or SnO₂, from the density at the nucleus by a straight line that is fitted to the measured shifts of 27 sites. How well it ranks similar crystals hasn't been tested.", "Spin–orbit coupling is left out, which can move the gradients at and beside Sn. In our tests it moved some heavy elements' by next to nothing, and Bi's in Bi₂Se₃ by over half."], "structure": {"cell": {"a": 4.286, "b": 20.721, "c": 4.294}, "sites": [["Sc", "4c", 0, 0.1896, 0.25], ["Zr", "4c", 0, 0.5556, 0.25], ["Zr", "4c", 0, 0.9421, 0.25], ["Sn", "4c", 0, 0.3331, 0.25]], "relaxed_in": "r²SCAN", "starting_structure": "a calculated one from the Alexandria database"}, "values": {"sites": {"Sn": {"isomer_shift_mm_per_s": 1.72, "quadrupole_splitting_mm_per_s": 0.37, "Vzz_1e21_V_per_m2": -4.47, "asymmetry": 0.17, "Vzz_axis": "along b (towards a neighbouring Sc)"}}}, "ground_state": {"method": "r²SCAN", "program": "dft", "energy_above_hull_meV_per_atom": 10, "magnetic_order": "none"}, "notes_on_the_results": {"notes": ["By Löwdin's projections, Sn's valence shell holds 1.43 s and 3.50 p electrons, of which the p orbital along the axis of Vzz holds 1.20 electrons, and the two across it 1.15 each on average. These counts move charge from anions to cations, so they compare only between sites with like neighbours, and to about 0.03 electron. In our tests an imbalance of under 0.2 electron followed the gradient poorly. In a few test crystals an s electron was worth about +3.6 mm/s of shift, and a p electron −0.4."]}, "run_times": {"this_property": ["r²SCAN single point with electric field gradients, 2 runs (8 atoms): 12 s (990 k-points) and 16 s (2,160 k-points) on 16 vCPUs (AMD EPYC).", "r²SCAN single point (8 atoms, 480 k-points): 33 s on 4 vCPUs (AMD EPYC).", "Together these used 9.7 vCPU-minutes."]}}